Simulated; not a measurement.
{"formula": "SrYAu2", "space_group": "P4/mmm", "property": "electric field gradients and quadrupole couplings", "method": {"name": "r²SCAN", "program": "dft", "known_error": "These runs use's own PAW data, which differ from the ground state's."}, "notes": ["The gradients are for atoms at rest. Vzz is the tensor's principal value of largest size. A coupling is the size of eQVzz/h, for the isotope's tabulated quadrupole moment Q (Stone, IAEA, INDC(NDS)-0833, 2021).", "Spin–orbit coupling is left out, which can move the gradients at and beside Au. In our tests it moved some heavy elements' by next to nothing, and Bi's in Bi₂Se₃ by over half."], "caution": "Some of these results are doubtful; see the notes after them.", "structure": {"cell": {"a": 3.681, "c": 7.478}, "sites": [["Sr", "1a", 0, 0, 0], ["Y", "1b", 0, 0, 0.5], ["Au", "2h", 0.5, 0.5, 0.2899]], "relaxed_in": "r²SCAN", "starting_structure": "a calculated one from the Alexandria database"}, "values": {"sites": {"Sr": {"Vzz_1e21_V_per_m2": -4.09, "asymmetry": 0.0, "isotope": "87Sr", "quadrupole_coupling_size_MHz": 30.1, "highest_NQR_line_MHz": 5.02}, "Y": {"Vzz_1e21_V_per_m2": 2.92, "asymmetry": 0.0}, "Au": {"Vzz_1e21_V_per_m2": -5.02, "asymmetry": 0.0, "Vzz_axis": "along c (towards a neighbouring Au)", "isotope": "197Au", "quadrupole_coupling_size_MHz": 66.4, "highest_NQR_line_MHz": 33.2}}}, "ground_state": {"method": "r²SCAN", "program": "dft", "energy_above_hull_meV_per_atom": 47, "magnetic_order": "none"}, "notes_on_the_results": {"notes": ["By Löwdin's projections in the DFT code, Au's d orbitals hold 9.64 electrons, and dxy + dx²−y² − (dxz + dyz)/2 − dz² is −0.01, with z along the axis of Vzz. These counts move charge from anions to cations, so they compare only between sites with like neighbours, and to about 0.03 electron. A positive imbalance makes Vzz more positive, but uneven p orbitals, which aren't counted, often outweigh it.", "The gradient at Au is less sure than the known error says. Those of linear gold(I) were 11 to 38% too small, and those of square-planar gold(III) up to 1.9 mm/s off, most of all where the measured one is near zero.", "At Sr and Y, a coarser mesh of k-points may change the gradient by up to a quarter, or by 0.04 × 10²¹ V/m² where it is small."]}, "run_times": {"this_property": ["r²SCAN single point with electric field gradients (4 atoms, 9,680 k-points): 34 s on 4 vCPUs (Intel Xeon).", "r²SCAN single point with electric field gradients on a coarser k-mesh as a check (4 atoms, 3,872 k-points): 28 s on 4 vCPUs (Intel Xeon).", "r²SCAN single point (4 atoms, 1,944 k-points): 21 s on 4 vCPUs (AMD EPYC).", "Together these used 5.5 vCPU-minutes."]}}